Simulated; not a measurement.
{"series": "A film of a wurtzite-type crystal (0001), 8 cation planes thick, at the polar bulk's lattice, between SrO-ended SrNbO₃(001) electrodes", "what_changes": "the film", "about": "These values are gathered from the members' own records, and the series may have further members that aren't given here. A pair of members is compared in the methods that have both. The methods disagree on it if two put it in opposite orders, each by more than any stated margin, and it's otherwise too close to tell if one is within that margin. Signs are counted likewise. A percentage is null where the mean size is within the margin. Agreement between methods doesn't show that they're right.", "quantities": [{"quantity": "the electron barrier at the top electrode, with the polarisation pointing towards it, with HSE06's band edges, in eV", "methods_and_checks": ["Each is a shorted, periodic stack at 0 K, relaxed in r²SCAN+rVV10 in VASP from one domain, with interfaces that the learned potential PET-MAD proposed. The other methods are single points on that structure. The electrodes are strained onto the film, by amounts and in cells that can differ between members. An alloy is one ordered arrangement. A stack with an electrode of pure Fe, Co or Ni has collinear spin, and any other has no spin, even if it's magnetic. A barrier is the distance from the Fermi level to the film's band edge, extrapolated to its outermost cations along the straight line of the electrostatic potential at its middle's atoms, whose slope is the field. In a polar (001) fluorite that line is fitted with a tail from each face, which falls to 31% a plane, so its field is the one that the middle would have without the faces' distortions. The values with HSE06's edges are r²SCAN+rVV10's, moved by HSE06's shift of the edge in the film's bulk, so for one bulk their changes are r²SCAN+rVV10's own. These ideal interfaces miss our marks against measured ones, which are rough, oxidised and full of defects. Our 52 barriers with HSE06's edges are a mean of 0.6 eV (28%) off, counting three that we couldn't calculate as wholly wrong, and their changes between electrodes 0.47 eV (94%), with 71% of signs right. In GaN the Fermi level always came out too near the valence band, by up to 1.2 eV. In our own tests, HSE06 in the whole stack differed from its edges alone by a mean of 0.15 eV, and by up to 0.7 (25%). An electrode twice as thick moved two stacks' barriers by up to 0.07 eV (3%), and Quantum ESPRESSO matched VASP's PBEsol barriers to a mean of 0.01 eV (under 1%). Faces of nearly the same energy can have very different barriers, and the search can miss a lower one. Between HfO₂, Hf₀.₅Zr₀.₅O₂ and ZrO₂ on one electrode, beyond the usual shift between those films, 30% of the barriers differed by over 0.25 eV (14% of their mean), and the worst by 2.5 eV, which can reverse the change on switching. So such a difference may come from the face that was found, and not from the film or electrode."], "members": [{"member": "AlN", "note": "Its cell has 75 Å², with an electrode strained by up to 6%. It has doubts on a distorted electrode, the k-mesh and spin.", "HSE06's edges on r²SCAN+rVV10's line-up": 0.83}, {"member": "GaN", "note": "Its cell has 79 Å², with an electrode strained by up to 3%. It has doubts on a distorted electrode. ", "HSE06's edges on r²SCAN+rVV10's line-up": -0.17}]}, {"quantity": "the electron barrier at the top electrode, with the polarisation pointing towards it, in eV", "methods_and_checks": ["Each is a shorted, periodic stack at 0 K, relaxed in r²SCAN+rVV10 in VASP from one domain, with interfaces that the learned potential PET-MAD proposed. The other methods are single points on that structure. The electrodes are strained onto the film, by amounts and in cells that can differ between members. An alloy is one ordered arrangement. A stack with an electrode of pure Fe, Co or Ni has collinear spin, and any other has no spin, even if it's magnetic. A barrier is the distance from the Fermi level to the film's band edge, extrapolated to its outermost cations along the straight line of the electrostatic potential at its middle's atoms, whose slope is the field. In a polar (001) fluorite that line is fitted with a tail from each face, which falls to 31% a plane, so its field is the one that the middle would have without the faces' distortions. These ideal interfaces miss our marks against measured ones, which are rough, oxidised and full of defects. Our 52 barriers with HSE06's edges are a mean of 0.6 eV (28%) off, counting three that we couldn't calculate as wholly wrong, and their changes between electrodes 0.47 eV (94%), with 71% of signs right. In GaN the Fermi level always came out too near the valence band, by up to 1.2 eV. In our own tests, HSE06 in the whole stack differed from its edges alone by a mean of 0.15 eV, and by up to 0.7 (25%). An electrode twice as thick moved two stacks' barriers by up to 0.07 eV (3%), and Quantum ESPRESSO matched VASP's PBEsol barriers to a mean of 0.01 eV (under 1%). Faces of nearly the same energy can have very different barriers, and the search can miss a lower one. Between HfO₂, Hf₀.₅Zr₀.₅O₂ and ZrO₂ on one electrode, beyond the usual shift between those films, 30% of the barriers differed by over 0.25 eV (14% of their mean), and the worst by 2.5 eV, which can reverse the change on switching. So such a difference may come from the face that was found, and not from the film or electrode."], "members": [{"member": "AlN", "note": "Its cell has 75 Å², with an electrode strained by up to 6%. It has doubts on a distorted electrode, the k-mesh and spin.", "r²SCAN+rVV10": 0.74, "PBEsol": 0.45, "LDA": 0.52, "RPBE": 0.52, "TASK": 1.29}, {"member": "GaN", "note": "Its cell has 79 Å², with an electrode strained by up to 3%. It has doubts on a distorted electrode. ", "r²SCAN+rVV10": -0.54, "PBEsol": -0.63, "LDA": -0.56, "RPBE": -0.65}], "agreement": {"margin": 0.05, "all methods": {"on_each_member's_sign": {"agree": 2, "disagree": 0}, "on_each_pair's_order": {"agree": 1, "disagree": 0}}, "PBEsol against r²SCAN+rVV10": {"on_each_member's_sign": {"agree": 2, "disagree": 0}, "on_each_pair's_order": {"agree": 1, "disagree": 0}, "mean_difference": -0.19, "mean_absolute_difference_as_percent_of_the_mean_size": 29.7, "mean_absolute_difference_in_changes_between_members_as_percent_of_their_mean_size": 15.6}, "LDA against r²SCAN+rVV10": {"on_each_member's_sign": {"agree": 2, "disagree": 0}, "on_each_pair's_order": {"agree": 1, "disagree": 0}, "mean_difference": -0.12, "mean_absolute_difference_as_percent_of_the_mean_size": 18.8, "mean_absolute_difference_in_changes_between_members_as_percent_of_their_mean_size": 15.6}, "RPBE against r²SCAN+rVV10": {"on_each_member's_sign": {"agree": 2, "disagree": 0}, "on_each_pair's_order": {"agree": 1, "disagree": 0}, "mean_difference": -0.165, "mean_absolute_difference_as_percent_of_the_mean_size": 25.8, "mean_absolute_difference_in_changes_between_members_as_percent_of_their_mean_size": 8.6}}}, {"quantity": "the electron barrier at the top electrode, with the polarisation pointing away from it, with HSE06's band edges, in eV", "methods_and_checks": ["Each is a shorted, periodic stack at 0 K, relaxed in r²SCAN+rVV10 in VASP from one domain, with interfaces that the learned potential PET-MAD proposed. The other methods are single points on that structure. The electrodes are strained onto the film, by amounts and in cells that can differ between members. An alloy is one ordered arrangement. A stack with an electrode of pure Fe, Co or Ni has collinear spin, and any other has no spin, even if it's magnetic. A barrier is the distance from the Fermi level to the film's band edge, extrapolated to its outermost cations along the straight line of the electrostatic potential at its middle's atoms, whose slope is the field. In a polar (001) fluorite that line is fitted with a tail from each face, which falls to 31% a plane, so its field is the one that the middle would have without the faces' distortions. The values with HSE06's edges are r²SCAN+rVV10's, moved by HSE06's shift of the edge in the film's bulk, so for one bulk their changes are r²SCAN+rVV10's own. These ideal interfaces miss our marks against measured ones, which are rough, oxidised and full of defects. Our 52 barriers with HSE06's edges are a mean of 0.6 eV (28%) off, counting three that we couldn't calculate as wholly wrong, and their changes between electrodes 0.47 eV (94%), with 71% of signs right. In GaN the Fermi level always came out too near the valence band, by up to 1.2 eV. In our own tests, HSE06 in the whole stack differed from its edges alone by a mean of 0.15 eV, and by up to 0.7 (25%). An electrode twice as thick moved two stacks' barriers by up to 0.07 eV (3%), and Quantum ESPRESSO matched VASP's PBEsol barriers to a mean of 0.01 eV (under 1%). Faces of nearly the same energy can have very different barriers, and the search can miss a lower one. Between HfO₂, Hf₀.₅Zr₀.₅O₂ and ZrO₂ on one electrode, beyond the usual shift between those films, 30% of the barriers differed by over 0.25 eV (14% of their mean), and the worst by 2.5 eV, which can reverse the change on switching. So such a difference may come from the face that was found, and not from the film or electrode."], "members": [{"member": "AlN", "note": "Its cell has 75 Å², with an electrode strained by up to 6%. It has doubts on a distorted electrode, the k-mesh and spin.", "HSE06's edges on r²SCAN+rVV10's line-up": 3.98}, {"member": "GaN", "note": "Its cell has 79 Å², with an electrode strained by up to 3%. It has doubts on a distorted electrode. ", "HSE06's edges on r²SCAN+rVV10's line-up": 2.61}]}, {"quantity": "the electron barrier at the top electrode, with the polarisation pointing away from it, in eV", "methods_and_checks": ["Each is a shorted, periodic stack at 0 K, relaxed in r²SCAN+rVV10 in VASP from one domain, with interfaces that the learned potential PET-MAD proposed. The other methods are single points on that structure. The electrodes are strained onto the film, by amounts and in cells that can differ between members. An alloy is one ordered arrangement. A stack with an electrode of pure Fe, Co or Ni has collinear spin, and any other has no spin, even if it's magnetic. A barrier is the distance from the Fermi level to the film's band edge, extrapolated to its outermost cations along the straight line of the electrostatic potential at its middle's atoms, whose slope is the field. In a polar (001) fluorite that line is fitted with a tail from each face, which falls to 31% a plane, so its field is the one that the middle would have without the faces' distortions. These ideal interfaces miss our marks against measured ones, which are rough, oxidised and full of defects. Our 52 barriers with HSE06's edges are a mean of 0.6 eV (28%) off, counting three that we couldn't calculate as wholly wrong, and their changes between electrodes 0.47 eV (94%), with 71% of signs right. In GaN the Fermi level always came out too near the valence band, by up to 1.2 eV. In our own tests, HSE06 in the whole stack differed from its edges alone by a mean of 0.15 eV, and by up to 0.7 (25%). An electrode twice as thick moved two stacks' barriers by up to 0.07 eV (3%), and Quantum ESPRESSO matched VASP's PBEsol barriers to a mean of 0.01 eV (under 1%). Faces of nearly the same energy can have very different barriers, and the search can miss a lower one. Between HfO₂, Hf₀.₅Zr₀.₅O₂ and ZrO₂ on one electrode, beyond the usual shift between those films, 30% of the barriers differed by over 0.25 eV (14% of their mean), and the worst by 2.5 eV, which can reverse the change on switching. So such a difference may come from the face that was found, and not from the film or electrode."], "members": [{"member": "AlN", "note": "Its cell has 75 Å², with an electrode strained by up to 6%. It has doubts on a distorted electrode, the k-mesh and spin.", "r²SCAN+rVV10": 3.88, "PBEsol": 3.31, "LDA": 3.45, "RPBE": 3.4, "TASK": 4.76}, {"member": "GaN", "note": "Its cell has 79 Å², with an electrode strained by up to 3%. It has doubts on a distorted electrode. ", "r²SCAN+rVV10": 2.24, "PBEsol": 1.88, "LDA": 1.96, "RPBE": 1.96}], "agreement": {"margin": 0.05, "all methods": {"on_each_member's_sign": {"agree": 2, "disagree": 0}, "on_each_pair's_order": {"agree": 1, "disagree": 0}}, "PBEsol against r²SCAN+rVV10": {"on_each_member's_sign": {"agree": 2, "disagree": 0}, "on_each_pair's_order": {"agree": 1, "disagree": 0}, "mean_difference": -0.465, "mean_absolute_difference_as_percent_of_the_mean_size": 15.2, "mean_absolute_difference_in_changes_between_members_as_percent_of_their_mean_size": 12.8}, "LDA against r²SCAN+rVV10": {"on_each_member's_sign": {"agree": 2, "disagree": 0}, "on_each_pair's_order": {"agree": 1, "disagree": 0}, "mean_difference": -0.355, "mean_absolute_difference_as_percent_of_the_mean_size": 11.6, "mean_absolute_difference_in_changes_between_members_as_percent_of_their_mean_size": 9.1}, "RPBE against r²SCAN+rVV10": {"on_each_member's_sign": {"agree": 2, "disagree": 0}, "on_each_pair's_order": {"agree": 1, "disagree": 0}, "mean_difference": -0.38, "mean_absolute_difference_as_percent_of_the_mean_size": 12.4, "mean_absolute_difference_in_changes_between_members_as_percent_of_their_mean_size": 12.2}}}, {"quantity": "the upward polarisation in the film's middle, as a share of the bulk's at the same strain, after relaxing from the upward state", "methods_and_checks": ["Each is a shorted, periodic stack at 0 K, relaxed in r²SCAN+rVV10 in VASP from one domain, with interfaces that the learned potential PET-MAD proposed. The other methods are single points on that structure. The electrodes are strained onto the film, by amounts and in cells that can differ between members. An alloy is one ordered arrangement. A stack with an electrode of pure Fe, Co or Ni has collinear spin, and any other has no spin, even if it's magnetic. The barriers' changes on switching also miss our mark. Eight are a mean of 0.7 eV (130%) from measured ones, which is worse than guessing no change. SrRuO₃'s screening length on BaTiO₃ is 2.1 and 3.4 times two measured ones. An electrode twice as thick moved two stacks' changes by 0.05 eV (14 and 10%). Faces of nearly the same energy can have very different barriers, and the search can miss a lower one. Between HfO₂, Hf₀.₅Zr₀.₅O₂ and ZrO₂ on one electrode, beyond the usual shift between those films, 30% of the barriers differed by over 0.25 eV (14% of their mean), and the worst by 2.5 eV, which can reverse the change on switching. So such a difference may come from the face that was found, and not from the film or electrode."], "members": [{"member": "AlN", "note": "Its cell has 75 Å², with an electrode strained by up to 6%. It has doubts on a distorted electrode, the k-mesh and spin.", "r²SCAN+rVV10": 0.92}, {"member": "Al₀.₆₇Sc₀.₃₃N", "note": "Its cell has 83 Å², with an electrode strained by up to 3%. Polarised upwards: Its middle is no longer one crystal: its layers differ, or its cells side by side do, as in domains. So no barrier or polarisation is given. It has doubts on a distorted electrode."}, {"member": "GaN", "note": "Its cell has 79 Å², with an electrode strained by up to 3%. It has doubts on a distorted electrode. ", "r²SCAN+rVV10": 0.94}]}, {"quantity": "the top electrode's electron barrier with the polarisation pointing away from it, less that with it pointing towards it, in eV", "methods_and_checks": ["Each is a shorted, periodic stack at 0 K, relaxed in r²SCAN+rVV10 in VASP from one domain, with interfaces that the learned potential PET-MAD proposed. The other methods are single points on that structure. The electrodes are strained onto the film, by amounts and in cells that can differ between members. An alloy is one ordered arrangement. A stack with an electrode of pure Fe, Co or Ni has collinear spin, and any other has no spin, even if it's magnetic. A barrier is the distance from the Fermi level to the film's band edge, extrapolated to its outermost cations along the straight line of the electrostatic potential at its middle's atoms, whose slope is the field. In a polar (001) fluorite that line is fitted with a tail from each face, which falls to 31% a plane, so its field is the one that the middle would have without the faces' distortions. A cubic electrode on a perovskite starts from one registry in both polarities, and otherwise each polarity has its own lowest interfaces. A change in their bonding can outweigh the imperfect screening, and reverse the sign. The barriers' changes on switching also miss our mark. Eight are a mean of 0.7 eV (130%) from measured ones, which is worse than guessing no change. SrRuO₃'s screening length on BaTiO₃ is 2.1 and 3.4 times two measured ones. An electrode twice as thick moved two stacks' changes by 0.05 eV (14 and 10%). Faces of nearly the same energy can have very different barriers, and the search can miss a lower one. Between HfO₂, Hf₀.₅Zr₀.₅O₂ and ZrO₂ on one electrode, beyond the usual shift between those films, 30% of the barriers differed by over 0.25 eV (14% of their mean), and the worst by 2.5 eV, which can reverse the change on switching. So such a difference may come from the face that was found, and not from the film or electrode."], "members": [{"member": "AlN", "note": "Its cell has 75 Å², with an electrode strained by up to 6%. It has doubts on a distorted electrode, the k-mesh and spin.", "r²SCAN+rVV10": 3.15, "PBEsol": 2.86, "LDA": 2.93, "RPBE": 2.88, "TASK": 3.47}, {"member": "GaN", "note": "Its cell has 79 Å², with an electrode strained by up to 3%. It has doubts on a distorted electrode. ", "r²SCAN+rVV10": 2.79, "PBEsol": 2.51, "LDA": 2.52, "RPBE": 2.62}], "agreement": {"margin": 0.05, "all methods": {"on_each_member's_sign": {"agree": 2, "disagree": 0}, "on_each_pair's_order": {"agree": 1, "disagree": 0}}, "PBEsol against r²SCAN+rVV10": {"on_each_member's_sign": {"agree": 2, "disagree": 0}, "on_each_pair's_order": {"agree": 1, "disagree": 0}, "mean_difference": -0.285, "mean_absolute_difference_as_percent_of_the_mean_size": 9.6, "mean_absolute_difference_in_changes_between_members_as_percent_of_their_mean_size": 2.8}, "LDA against r²SCAN+rVV10": {"on_each_member's_sign": {"agree": 2, "disagree": 0}, "on_each_pair's_order": {"agree": 1, "disagree": 0}, "mean_difference": -0.245, "mean_absolute_difference_as_percent_of_the_mean_size": 8.2, "mean_absolute_difference_in_changes_between_members_as_percent_of_their_mean_size": 13.9}, "RPBE against r²SCAN+rVV10": {"on_each_member's_sign": {"agree": 2, "disagree": 0}, "on_each_pair's_order": {"agree": 1, "disagree": 0}, "mean_difference": -0.22, "mean_absolute_difference_as_percent_of_the_mean_size": 7.4, "mean_absolute_difference_in_changes_between_members_as_percent_of_their_mean_size": 27.8}}}, {"quantity": "the top electrode's effective screening length, in Å", "methods_and_checks": ["Each is a shorted, periodic stack at 0 K, relaxed in r²SCAN+rVV10 in VASP from one domain, with interfaces that the learned potential PET-MAD proposed. The other methods are single points on that structure. The electrodes are strained onto the film, by amounts and in cells that can differ between members. An alloy is one ordered arrangement. A stack with an electrode of pure Fe, Co or Ni has collinear spin, and any other has no spin, even if it's magnetic. A barrier is the distance from the Fermi level to the film's band edge, extrapolated to its outermost cations along the straight line of the electrostatic potential at its middle's atoms, whose slope is the field. In a polar (001) fluorite that line is fitted with a tail from each face, which falls to 31% a plane, so its field is the one that the middle would have without the faces' distortions. The effective screening length is ε₀ times the barrier's change on switching, over the displacement field's. A cubic electrode on a perovskite starts from one registry in both polarities, and otherwise each polarity has its own lowest interfaces. A change in their bonding can outweigh the imperfect screening, and reverse the sign. The barriers' changes on switching also miss our mark. Eight are a mean of 0.7 eV (130%) from measured ones, which is worse than guessing no change. SrRuO₃'s screening length on BaTiO₃ is 2.1 and 3.4 times two measured ones. An electrode twice as thick moved two stacks' changes by 0.05 eV (14 and 10%). Faces of nearly the same energy can have very different barriers, and the search can miss a lower one. Between HfO₂, Hf₀.₅Zr₀.₅O₂ and ZrO₂ on one electrode, beyond the usual shift between those films, 30% of the barriers differed by over 0.25 eV (14% of their mean), and the worst by 2.5 eV, which can reverse the change on switching. So such a difference may come from the face that was found, and not from the film or electrode."], "members": [{"member": "AlN", "note": "Its cell has 75 Å², with an electrode strained by up to 6%. It has doubts on a distorted electrode, the k-mesh and spin.", "r²SCAN+rVV10": 0.119}, {"member": "GaN", "note": "Its cell has 79 Å², with an electrode strained by up to 3%. It has doubts on a distorted electrode. ", "r²SCAN+rVV10": 0.105}]}, {"quantity": "the field along the polarisation, in MV/cm", "methods_and_checks": ["Each is a shorted, periodic stack at 0 K, relaxed in r²SCAN+rVV10 in VASP from one domain, with interfaces that the learned potential PET-MAD proposed. The other methods are single points on that structure. The electrodes are strained onto the film, by amounts and in cells that can differ between members. An alloy is one ordered arrangement. A stack with an electrode of pure Fe, Co or Ni has collinear spin, and any other has no spin, even if it's magnetic. A barrier is the distance from the Fermi level to the film's band edge, extrapolated to its outermost cations along the straight line of the electrostatic potential at its middle's atoms, whose slope is the field. In a polar (001) fluorite that line is fitted with a tail from each face, which falls to 31% a plane, so its field is the one that the middle would have without the faces' distortions. A cubic electrode on a perovskite starts from one registry in both polarities, and otherwise each polarity has its own lowest interfaces. A change in their bonding can outweigh the imperfect screening, and reverse the sign. The barriers' changes on switching also miss our mark. Eight are a mean of 0.7 eV (130%) from measured ones, which is worse than guessing no change. SrRuO₃'s screening length on BaTiO₃ is 2.1 and 3.4 times two measured ones. An electrode twice as thick moved two stacks' changes by 0.05 eV (14 and 10%). Faces of nearly the same energy can have very different barriers, and the search can miss a lower one. Between HfO₂, Hf₀.₅Zr₀.₅O₂ and ZrO₂ on one electrode, beyond the usual shift between those films, 30% of the barriers differed by over 0.25 eV (14% of their mean), and the worst by 2.5 eV, which can reverse the change on switching. So such a difference may come from the face that was found, and not from the film or electrode."], "members": [{"member": "AlN", "note": "Its cell has 75 Å², with an electrode strained by up to 6%. It has doubts on a distorted electrode, the k-mesh and spin.", "r²SCAN+rVV10": -18.32, "PBEsol": -16.63, "LDA": -17.05, "RPBE": -16.78, "TASK": -20.23}, {"member": "GaN", "note": "Its cell has 79 Å², with an electrode strained by up to 3%. It has doubts on a distorted electrode. ", "r²SCAN+rVV10": -15.42, "PBEsol": -13.92, "LDA": -13.94, "RPBE": -14.48}], "agreement": {"margin": 0.3, "all methods": {"on_each_member's_sign": {"agree": 2, "disagree": 0}, "on_each_pair's_order": {"agree": 1, "disagree": 0}}, "PBEsol against r²SCAN+rVV10": {"on_each_member's_sign": {"agree": 2, "disagree": 0}, "on_each_pair's_order": {"agree": 1, "disagree": 0}, "mean_difference": 1.6, "mean_absolute_difference_as_percent_of_the_mean_size": 9.5, "mean_absolute_difference_in_changes_between_members_as_percent_of_their_mean_size": 6.6}, "LDA against r²SCAN+rVV10": {"on_each_member's_sign": {"agree": 2, "disagree": 0}, "on_each_pair's_order": {"agree": 1, "disagree": 0}, "mean_difference": 1.38, "mean_absolute_difference_as_percent_of_the_mean_size": 8.2, "mean_absolute_difference_in_changes_between_members_as_percent_of_their_mean_size": 7.2}, "RPBE against r²SCAN+rVV10": {"on_each_member's_sign": {"agree": 2, "disagree": 0}, "on_each_pair's_order": {"agree": 1, "disagree": 0}, "mean_difference": 1.24, "mean_absolute_difference_as_percent_of_the_mean_size": 7.4, "mean_absolute_difference_in_changes_between_members_as_percent_of_their_mean_size": 20.7}}}]}